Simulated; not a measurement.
{"formula": "BaS3", "space_group": "Aea2", "property": "refractive index and optical absorption", "method": {"name": "r²SCAN+rVV10 by independent particles, moved to HSE06's gap, without excitons, local fields, phonons or spin–orbit coupling", "program": "dft", "known_error": "In our tests on 54 crystals with direct gaps over 1.2 eV, it missed the refractive index measured below the gap by 3% on average, while Abbe numbers were about a quarter too high, and absorption near the edge was often only half the measured."}, "notes": ["Local fields, which are strong in a molecule or a molecular ion, would lower the index most along its bonds, and can halve the birefringence.", "The onsets share the error of HSE06's gap. In our tests on 150 semiconductors to which it gave 1 to 4 eV, HSE06 missed the measured gap by 0.3 eV on average, and was up to about 1 eV too narrow in ionic ones.", "Coordinates of k are in the reciprocal axes of the conventional cell.", "The remaining notes are on the crystal's structure and ground state.", "The gap in r²SCAN+rVV10 is typically 20 to 30% too narrow, by our tests."], "structure": {"cell": {"a": 6.95, "b": 8.625, "c": 7.421}, "sites": [["Ba", "4a", 0, 0, 0], ["S", "4a", 0, 0, 0.4691], ["S", "8b", 0.1279, 0.1644, 0.6352]], "relaxed_in": "r²SCAN+rVV10", "starting_structure": "a calculated one from the Alexandria database"}, "values": {"refractive_index_at_long_wavelengths": 2.19, "electronic_permittivity": 4.79, "refractive_index_at_589_nm": 2.31, "refractive_index_at_589_nm_by_polarisation": {"along a": 2.26, "along b": 2.41, "along c": 2.26}, "birefringence_at_long_wavelengths": 0.137, "birefringence_at_589_nm": 0.152, "abbe_number": null, "onset_of_direct_absorption_at_1_per_μm_eV": 2.65, "onset_above_band_gap_eV": 0.54, "onset_of_direct_absorption_at_10_per_μm_eV": 3.43, "direct_absorption_at_589_nm_per_μm": 0, "efficiency_of_an_ideal_solar_cell_0.5_μm_thick_by_direct_absorption_percent": 10.0}, "ground_state": {"method": "r²SCAN+rVV10", "program": "dft", "energy_above_hull_meV_per_atom": 54, "magnetic_order": "none"}, "notes_on_the_results": {"notes": ["Every transition is moved up by 0.79 eV, which makes the least direct gap 2.11 eV, as in HSE06. That is also its band gap.", "The transition across r²SCAN+rVV10's least direct gap, at the zone-boundary point k = (0, 1, 0), is forbidden or nearly so: its Kane energy 2|p|²/m is under 0.01 eV. No transition at that point up to 3.0 eV higher has a mean Kane energy of 1 eV.", "Direct absorption that is under 1 per μm, but can still matter in a thick piece, begins at the least direct gap of 2.11 eV.", "Some polarisation reaches 1 per μm at 2.42 eV, and at 2.67 eV all of them do, a spread of 0.25 eV. By axis, it is first reached at 2.42 eV along a, 2.67 eV along b and 2.66 eV along c.", "Up to 9 eV, the mean ε₂, smoothed by 0.1 eV, has peaks of 1.9 at 3.6 eV, 3.9 at 4.9 eV and 5.3 at 5.7 eV.", "The mean index rises by 0.1124 from 656 to 486 nm, for an Abbe number of 11.7, which doesn't count, since the crystal absorbs at or near those wavelengths.", "Sunlight (AM1.5G) offers 12.3 mA/cm² above the band gap of 2.11 eV, of which a film 500 nm thick on a mirror, with no reflection at its front, absorbs 6.1. With only the radiative loss of a perfect absorber with that gap, a film's efficiency would be 10.0%.", "The remaining notes are on the crystal's structure and ground state.", "The crystal lies 54 meV per atom above another structure of this formula, one from the Materials Project in space group P-42_1m."]}, "run_times": {"this_property": ["HSE06 single point with band energies (8 atoms, 64 k-points, bands at 1 k-point): 13 s on 16 vCPUs (AMD EPYC).", "r²SCAN+rVV10 single point with independent-particle optics (8 atoms, 72 k-points, 36-point k-mesh for the optics, 79 bands, k·p interpolation between the k-points): 31 s on 4 vCPUs (AMD EPYC).", "r²SCAN+rVV10 single point with independent-particle optics (8 atoms, 72 k-points, 1 k-point for the optics, 23 empty bands): 17 s on 4 vCPUs (AMD EPYC).", "Together these used 6.7 vCPU-minutes."]}}